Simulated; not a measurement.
{"formula": "C3H9Cl3GaOP", "space_group": "Cc", "property": "electric field gradients and quadrupole couplings", "method": {"name": "r²SCAN+rVV10", "program": "dft", "known_error": "In our tests on 74 crystals, 83 quadrupole couplings of various elements lay typically 10% from the measured ones, and within 25% four times in five, though small ones can be far off."}, "notes": ["The gradients are for atoms at rest. Vzz is the tensor's principal value of largest size. A coupling is the size of eQVzz/h, for the isotope's tabulated quadrupole moment Q (Stone, IAEA, INDC(NDS)-0833, 2021). A site's number counts its element's sites in the structure's order.", "Our tests had no ²H. Where water or a CH₃, NH₃ or NH₄ group turns, a measured coupling is an average, and can be far smaller.", "The remaining notes are on the crystal's structure and ground state.", "In a crystal of molecules, the gap in r²SCAN+rVV10 was typically 35 to 45% narrower than by G₀W₀ in our tests."], "structure": {"cell": {"a": 8.114, "b": 10.113, "c": 12.179, "beta": 106.47}, "sites": [["Ga", "4a", -0.0001, 0.2471, -0.0028], ["H", "4a", 0.0373, 0.1021, 0.3008], ["H", "4a", 0.0257, 0.3113, 0.6978], ["H", "4a", 0.0279, 0.1921, 0.5908], ["H", "4a", 0.0687, 0.3623, 0.5691], ["H", "4a", 0.2836, 0.1706, 0.8726], ["H", "4a", 0.2808, 0.0441, 0.7698], ["H", "4a", 0.3348, 0.4423, 0.8192], ["H", "4a", 0.383, 0.4851, 0.6905], ["H", "4a", 0.4779, 0.1207, 0.844], ["C", "4a", 0.087, 0.2829, 0.6321], ["C", "4a", 0.3405, 0.1368, 0.8064], ["C", "4a", 0.401, 0.4104, 0.7574], ["P", "4a", 0.3112, 0.2576, 0.6962], ["O", "4a", 0.3982, 0.2042, 0.6082], ["Cl", "4a", 0.1388, 0.0629, 0.043], ["Cl", "4a", 0.1758, 0.4062, 0.9868], ["Cl", "4a", 0.3019, 0.2686, 0.3348]], "relaxed_in": "r²SCAN+rVV10", "starting_structure": "a measured one from the Crystallography Open Database"}, "values": {"sites": {"Ga": {"Vzz_1e21_V_per_m2": -0.9, "asymmetry": 0.45, "isotope": "69Ga", "quadrupole_coupling_size_MHz": 3.7, "highest_NQR_line_MHz": 1.91}, "H1": {"Vzz_1e21_V_per_m2": 2.78, "asymmetry": 0.02, "isotope": "2H", "quadrupole_coupling_size_MHz": 0.192, "highest_NQR_line_MHz": 0.145}, "H2": {"Vzz_1e21_V_per_m2": 2.76, "asymmetry": 0.01, "isotope": "2H", "quadrupole_coupling_size_MHz": 0.191, "highest_NQR_line_MHz": 0.144}, "H3": {"Vzz_1e21_V_per_m2": 2.77, "asymmetry": 0.01, "isotope": "2H", "quadrupole_coupling_size_MHz": 0.191, "highest_NQR_line_MHz": 0.144}, "H4": {"Vzz_1e21_V_per_m2": 2.77, "asymmetry": 0.01, "isotope": "2H", "quadrupole_coupling_size_MHz": 0.191, "highest_NQR_line_MHz": 0.144}, "H5": {"Vzz_1e21_V_per_m2": 2.8, "asymmetry": 0.01, "isotope": "2H", "quadrupole_coupling_size_MHz": 0.193, "highest_NQR_line_MHz": 0.146}, "H6": {"Vzz_1e21_V_per_m2": 2.78, "asymmetry": 0.01, "isotope": "2H", "quadrupole_coupling_size_MHz": 0.192, "highest_NQR_line_MHz": 0.144}, "H7": {"Vzz_1e21_V_per_m2": 2.77, "asymmetry": 0.01, "isotope": "2H", "quadrupole_coupling_size_MHz": 0.191, "highest_NQR_line_MHz": 0.144}, "H8": {"Vzz_1e21_V_per_m2": 2.78, "asymmetry": 0.02, "isotope": "2H", "quadrupole_coupling_size_MHz": 0.192, "highest_NQR_line_MHz": 0.145}, "H9": {"Vzz_1e21_V_per_m2": 2.77, "asymmetry": 0.01, "isotope": "2H", "quadrupole_coupling_size_MHz": 0.191, "highest_NQR_line_MHz": 0.144}, "C1": {"Vzz_1e21_V_per_m2": 0.7, "asymmetry": 0.25}, "C2": {"Vzz_1e21_V_per_m2": 0.71, "asymmetry": 0.17}, "C3": {"Vzz_1e21_V_per_m2": 0.79, "asymmetry": 0.18}, "P": {"Vzz_1e21_V_per_m2": 5.94, "asymmetry": 0.04}, "O": {"Vzz_1e21_V_per_m2": 12.1, "asymmetry": 0.24, "isotope": "17O", "quadrupole_coupling_size_MHz": 7.5, "highest_NQR_line_MHz": 2.22}, "Cl1": {"Vzz_1e21_V_per_m2": 17.6, "asymmetry": 0.05, "Vzz_axis": "towards a neighbouring Ga", "isotope": "35Cl", "quadrupole_coupling_size_MHz": 34.7, "highest_NQR_line_MHz": 17.4}, "Cl2": {"Vzz_1e21_V_per_m2": 17.0, "asymmetry": 0.07, "Vzz_axis": "towards a neighbouring Ga", "isotope": "35Cl", "quadrupole_coupling_size_MHz": 33.5, "highest_NQR_line_MHz": 16.8}, "Cl3": {"Vzz_1e21_V_per_m2": 17.2, "asymmetry": 0.06, "Vzz_axis": "towards a neighbouring Ga", "isotope": "35Cl", "quadrupole_coupling_size_MHz": 33.9, "highest_NQR_line_MHz": 17.0}}}, "ground_state": {"method": "r²SCAN+rVV10", "program": "dft", "energy_above_hull_meV_per_atom": 0, "magnetic_order": "none"}, "notes_on_the_results": {"notes": ["By Löwdin's projections, Cl1's p orbital along the axis of Vzz holds 1.63 electrons, and the two across it 1.92 each on average; Cl2's p orbital along the axis of Vzz holds 1.64 electrons, and the two across it 1.92 each on average; Cl3's p orbital along the axis of Vzz holds 1.63 electrons, and the two across it 1.92 each on average. These counts move charge from anions to cations, so they compare only between sites with like neighbours, and to about 0.03 electron. In our tests such counts followed large changes of a gradient, but not always those of about 10%."]}, "run_times": {"this_property": ["r²SCAN+rVV10 single point with electric field gradients (36 atoms, 75 k-points): 19 s on 16 vCPUs (AMD EPYC).", "r²SCAN+rVV10 single point (36 atoms, 75 k-points): 23 s on 16 vCPUs (AMD EPYC).", "Together these used 11 vCPU-minutes."]}}